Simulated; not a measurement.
{"step": "TiCpCl3* → TiCl3* + (Cp)*", "covered_by": "C2H5*, 7 in the cell, or 5.0 a nm²", "abbreviations": {"Cp": "cyclopentadienyl, C5H5"}, "face": "Al₃Ti(110)", "about": "Part of a network of reactions for the thermal atomic layer deposition of Al3Ti on itself. The slab was cut from the crystal at rev-vdW-DF2's lattice (a = 3.833, c = 8.610 Å), and is 8.1 Å thick, with its lowest 57% of atoms held and Al outermost. In rev-vdW-DF2 it had the lowest surface energy of 23 endings of 9 low-index faces that aren't polar, each in its smallest cell, at chemical potentials midway between those of the film's equilibria with its two neighbouring solids. In rev-vdW-DF2's tests of this slab with Cl, CO and an adatom, a finer k-mesh than the energies' moved an energy of adsorption by up to 0.03 eV (1.9%), a wider cell (where the site was the same) by 0.007 eV (0.5%), and more held layers by 0.07 eV (4.5%), where the percentages are of those energies' mean size.", "method": "Plane-wave PAW DFT in our DFT code. rev-vdW-DF2 made the structures and vibrations, from starts that learned potentials proposed, and r²SCAN+rVV10, optB88-vdW and RPBE are single points on those structures. optB88-vdW is close kin to rev-vdW-DF2, so their agreement shows little. RPBE has no dispersion, so it binds large fragments too weakly, to the slab and to each other. A star marks what is adsorbed. Energies are electronic, with no zero-point energy unless they say so. PET-MAD ran with D3 dispersion. The slab is Al66Ti18, with its lowest 48 atoms held, in a cell of 1.40 nm² by 30 Å, with a dipole correction. Its k-mesh is 2×2 shifted for structures and 3×3 shifted for energies, which are extrapolated from a Gaussian smearing of 0.2 eV. Each energy had a search for lower electronic states. rev-vdW-DF2's also tested for a magnet, and the other methods have spin only where it found one. In a bond or a structure the slab's atoms are marked (s) and the layer's (l), and z is from the slab's highest atom under the layer alone. Atoms count as bonded within 1.22 times the sum of their covalent radii plus 0.1 Å, and hollows of different stacking aren't told apart. Wavenumbers are with the slab held still, so by the reduced mass the stretch of a bond to one of its atoms is too low, by up to about half where that atom is much the lighter. The layer is held still too, so the stretch of a heavy atom's bond to one of its light atoms can be several times too low. The layer's copies are spectators, and whatever the equation names is added to them. Every structure has that same count, which stay whole on the slab but are arranged anew, and its energy is taken against the layer alone, as its own search arranged it, which needn't be the lowest way. What is added can squeeze the spectators into the rest of a small cell, which can cost more than on a wide face at this coverage. Only a metal atom that is added, bare or in a complex, may bond to spectators, and not if one of its ligands is their like. Any other bond to one counts as another species, and so as another step. Whether such a layer would form, or last at a process's temperature, isn't tested here. Each reactant and product is at its lowest found, in a cell of its own with the whole layer. But TiCpCl3* was sought by landing the free molecule, so a lower form may lie behind a barrier. A path may pass through such a form, and the values still count from the given one.", "the_layer_alone_in_rev-vdW-DF2": {"copies_by_their_bonds": {"C to 1 Al": 7}}, "search": "The learned potential PET-MAD began 32 scans, tried tops in 48 further arrangements of the spectators, and refined the lowest. DFT tried 3 of its lowest paths, and a lower one may exist. Moves between sites, of the spectators too, are taken to be faster than the step.", "known_errors": ["Against 15 barriers of small molecules on Ru, Rh, Ir and NiAl, derived from measurements (three are those of functionals that match molecular beams, one of them RPBE), the mean absolute error was 0.41 eV (46% of the mean size) in rev-vdW-DF2, 0.50 (55%) in r²SCAN+rVV10, 0.35 (39%) in optB88-vdW and 0.16 (18%) in RPBE. On average rev-vdW-DF2 put the 7 from the gas 0.56 eV (77%) too low, the 5 splittings on the surface 0.29 eV (31%) too low and the 3 recombinations 0.28 eV (22%) too high. In rev-vdW-DF2, 29 differences between them of over 0.2 eV (0.87 on average) were 58% off, and 86% had the right sign. So rev-vdW-DF2 missed our pass mark (0.2 eV and 25%, with differences under 50% off and 85% right in sign). RPBE met it. Trends between faces are barely tested. No measured case had a halogen, a precursor or a large ligand, or was on Mo or a silicide.", "In all 26 whole reactions that were checked against tabulated enthalpies (of metal halides, carbonyls and RuO₄), all four methods put the way from the gaseous precursor to the film too far uphill, by a mean 1.6 to 1.9 eV a molecule (47% to 57% of the mean size). Their spread doesn't show this error, and how it's shared among the steps is unknown.", "That check is of clean faces. Among spectators only two values were checked, water's binding among O on Ru and CO's barrier to burning among O on Rh (with 0.44 of a layer, against the measured 0.5), and the mean absolute error was 0.18 eV (20% of the mean size) in rev-vdW-DF2, 0.33 (37%) in r²SCAN+rVV10, 0.18 (21%) in optB88-vdW and 0.27 (30%) in RPBE. These are too few for a pass.", "A lower arrangement may exist. A fragment that is no step's reactant has seldom had such a start.", "Of 161 random states and tops on covered faces, a search twice as long from another seed found one lower by over 0.1 eV for 29 (18%), by 1.12 eV at most, and only a higher one for 25. It found one for 1 of the 2 that had none.", "In 14 random cases with no spin in the narrower cells, VASP's r²SCAN+rVV10 gave the saddles' heights over their two ends within 0.008 eV of this program's on average (1.0% of their mean size), and 0.04 eV at worst."], "outcome": "The top is a saddle that was converged on DFT's forces, with a negative curvature along its mode. DFT relaxations from its two sides gave the structures before and after it. Those could stop at 0.05 eV/Å, so either may be a shelf and no true minimum.", "top_above_the_reactants_eV": {"covered": {"rev-vdW-DF2": 3.76, "r²SCAN+rVV10": 3.81, "optB88-vdW": 3.69, "RPBE": 4.88, "range": "1.19 eV, 29% of their mean size (0.12 eV without RPBE)"}}, "top_above_the_free_molecule_eV": {"covered": {"rev-vdW-DF2": 3.29, "r²SCAN+rVV10": 3.31, "optB88-vdW": 3.04, "RPBE": 5.14, "range": "2.10 eV, 57% of their mean size (0.27 eV without RPBE)", "signs": "agree"}}, "rates": {"about": "By transition-state theory, at kT/h over the highest in free energy of the top and the two sides, with no tunnelling, diffusion or count of equivalent paths. Where two fragments meet, a constant is per site, and is to be multiplied by both coverages. The adsorbate's atoms vibrate harmonically on a rigid slab, with imaginary modes and those under 50 cm⁻¹ raised to that, which understates the entropy of what is loosely bound. They leave out the layer's own vibrations and the entropy of its arrangements. The products apart have no energy here, so no rise to them is counted.", "°C": [200, 300, 400], "forward": {"rev-vdW-DF2_zero_point_change_to_the_top_eV": -0.13, "rev-vdW-DF2_prefactor_over_the_top_at_300_°C_per_s": "1.6e+13", "log10_rate_constant_per_s": {"rev-vdW-DF2": [-25.6, -18.8, -13.9], "r²SCAN+rVV10": [-26.2, -19.2, -14.3], "optB88-vdW": [-24.8, -18.1, -13.4], "RPBE": [-37.5, -28.6, -22.3], "range": [12.7, 10.5, 8.9], "range_without_RPBE": [1.4, 1.1, 0.9]}}, "from_the_gas": {"about": "Of an ideal gas that is trapped at every collision, and then either leaves or takes this step, on 15 sites a nm². It assumes a free way to where the path begins, which may be a ready hole in the layer, so the real chance may be orders of magnitude lower.", "collisions_per_site_and_s_at_10_Pa": [5500.0, 5000.0, 4600.0], "log10_chance_per_collision_if_the_way_in_is_free": {"rev-vdW-DF2": [-38.6, -32.4, -28.0], "r²SCAN+rVV10": [-38.8, -32.5, -28.1], "optB88-vdW": [-35.8, -30.1, -26.0], "RPBE": [-58.2, -48.6, -41.8], "range": [22.4, 18.5, 15.8], "range_without_RPBE": [3.0, 2.4, 2.1]}}}, "in_rev-vdW-DF2": {"apart": {"TiCpCl3*": "it lies clear of the slab"}, "along_the_path": {"before": {"eV_against_the_top_on_the_structures_mesh": -3.62, "parting_Ti1–C8_Å": 2.37, "bonded": "no bond to the slab"}, "top": {"eV_against_the_top_on_the_structures_mesh": 0.0, "parting_Ti1–C8_Å": 3.37, "bonded": "Ti to 1 Al; Cl to 1 Al"}, "after": {"eV_against_the_top_on_the_structures_mesh": -0.13, "parting_Ti1–C8_Å": 4.53, "bonded": "Ti to 1 Al"}}, "at_the_top": {"bonds_to_the_slab_Å": {"Ti1–Al(s)": [3.0], "Cl13–Al(s)": [2.69]}, "own_bonds_Å": {"C2–C4": 1.39, "C4–C6": 1.45, "C6–C8": 1.39, "C2–C10": 1.42, "C8–C10": 1.43, "Ti1–Cl12": 2.21, "Ti1–Cl13": 2.27, "Ti1–Cl14": 2.18}, "bader_charge_e": "not given, as its basins were doubtful", "work_function_eV": {"the_layer_alone": 4.43, "with_it": 4.93}, "moment_of_the_cell_μB": 0.66, "wavenumbers_cm-1": "81i 42 54 57 64 66 81 87 92 106 115 122 152 157 165 327 389 465 518 528 587 669 705 761 797 835 857 938 968 1019 1035 1124 1201 1255 1310 1388 1461 3118 3124 3144 3147 3163", "to_the_nearest_spectators_Å": ["H7–H(l) 2.15", "Ti1–H(l) 2.23", "H7–H(l) 2.25"], "structure_Å": "Ti1 0.00 0.00 2.74; C2 -0.54 -2.51 6.34; H3 0.23 -2.74 7.08; C4 -1.11 -3.39 5.43; H5 -0.87 -4.45 5.32; C6 -2.07 -2.66 4.64; H7 -2.71 -3.09 3.87; C8 -2.06 -1.33 5.05; H9 -2.73 -0.54 4.72; C10 -1.12 -1.23 6.13; H11 -0.89 -0.32 6.69; Cl12 -0.79 1.59 4.06; Cl13 1.80 1.13 1.93; Cl14 1.08 -1.64 3.69; Al(s) -0.60 -0.32 -0.18; Al(s) 2.07 -0.29 -0.34; H(l) -4.30 -3.61 2.52; H(l) -2.07 -0.55 2.10; H(l) -2.04 -3.75 1.83"}}, "notes": ["TiCpCl3* is bound differently on the clean face (Cl to 1 Al (×2)), so the two faces' values are of unlike states.", "The clean face's top is no saddle.", "In RPBE the reactant lies above the free molecule at this structure, so barriers and rates from that state mean little there."], "doubts": ["Some of these results are doubtful; see the notes after them."], "notes_on_the_results": {"doubts": ["TiCpCl3* on the clean face has a moment in r²SCAN+rVV10 that differs from rev-vdW-DF2's by over 2 μB, so that energy may include the slab's own magnetism.", "The top had the program's warning on its electronic state: unconfirmed state.", "The clean face's top has a moment in r²SCAN+rVV10 that differs from rev-vdW-DF2's by over 2 μB, so that energy may include the slab's own magnetism."]}, "run_times": ["a search for a fragment's layers with the learned potential PET-MAD (182 atoms): 11,547 s on 16 vCPUs (AMD EPYC).", "anneals by molecular dynamics, and relaxations with a learned potential, and not DFT (133 atoms): 86 s on one shared H100.", "relaxations with a learned potential, and not DFT (133 atoms): 2 s on one shared H100.", "rev-vdW-DF2 relaxation of a slab in our DFT code, 5 runs (133 atoms): 88 to 506 s each on 16 vCPUs (AMD EPYC, Intel Xeon).", "rev-vdW-DF2 single point on a slab in our DFT code, with a search for lower electronic states, 3 runs (133 atoms): 40 to 333 s each on 16 vCPUs (AMD EPYC, Intel Xeon).", "a search for a fragment's poses with the learned potential PET-MAD (98 atoms): 446 s on 16 vCPUs (AMD EPYC).", "a search for a step's saddles with the learned potential PET-MAD, 2 runs (98 to 147 atoms): 3,681 to 4,908 s each on 16 vCPUs (Intel Xeon).", "a search for a fragment's poses among spectators with the learned potential PET-MAD (147 atoms): 924 s on 16 vCPUs (Intel Xeon).", "rev-vdW-DF2 search for a saddle and its ends in our DFT code, with the learned potential PET-MAD choosing the steps (147 atoms): 12,587 s on 16 vCPUs (Intel Xeon).", "r²SCAN+rVV10 single point on a slab in our DFT code, with a search for lower electronic states (133 atoms): 284 s on 16 vCPUs (Intel Xeon).", "optB88-vdW single point on a slab in our DFT code, with a search for lower electronic states (133 atoms): 140 s on 16 vCPUs (Intel Xeon).", "RPBE single point on a slab in our DFT code, with a search for lower electronic states (133 atoms): 42 s on 16 vCPUs (AMD EPYC).", "rev-vdW-DF2 single point on a slab in our DFT code, with a search for lower electronic states (147 atoms): 187 s on 32 vCPUs (AMD EPYC).", "r²SCAN+rVV10 single point on a slab in our DFT code, with a search for lower electronic states (147 atoms): 748 s on 32 vCPUs (AMD EPYC).", "optB88-vdW single point on a slab in our DFT code, with a search for lower electronic states (147 atoms): 212 s on 32 vCPUs (AMD EPYC).", "RPBE single point on a slab in our DFT code, with a search for lower electronic states (147 atoms): 114 s on 32 vCPUs (AMD EPYC).", "rev-vdW-DF2 force constants of an adsorbate by finite differences in our DFT code, 3 runs (147 atoms): 977 to 3,066 s each on 16 vCPUs (Intel Xeon)."]}